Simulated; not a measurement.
{"formula": "C5H12GaN", "space_group": "P2_1/c", "property": "Bader charges", "method": {"name": "r²SCAN+rVV10, with Bader's analysis of the density", "program": "our DFT code", "known_error": "In our tests on over 100 crystals, our DFT code's and VASP's mean charges of an element differed by 0.01 e in the median, and by about 0.3 e at most, in perchlorates, where our DFT code's match a calculation with all the electrons."}, "notes": ["Sites are numbered by element in the order of the structure's list, and are given only where an element's atoms differ by 0.05 e or more.", "A Bader charge is not an oxidation state: in a salt it's usually smaller, and in an alloy it also counts how the atoms share the space.", "Our own script averages the atoms' charges, and gives any maximum of the density on a bond between two like atoms of a non-metal or metalloid to those atoms.", "The remaining notes are on the crystal's structure and ground state.", "In a crystal of molecules, the gap in r²SCAN+rVV10 was typically 35 to 45% narrower than by G₀W₀ in our tests."], "values": {"mean_charges_e": {"N": -1.26, "H": -0.06, "Ga": 1.33, "C": 0.14}, "charges_of_unlike_sites_e": {"H1": 0.01, "H2": 0.0, "H3": 0.01, "H4": -0.4, "H5": 0.02, "H6": -0.4, "H7": 0.01, "H8": -0.01, "H9": 0.0, "H10": -0.01, "H11": 0.01, "H12": 0.01, "C1": 0.32, "C2": 0.32, "C3": 0.01, "C4": 0.01, "C5": 0.02}, "mean_basin_volumes_Å3": {"N": 10.4, "H": 7.9, "Ga": 14.0, "C": 8.0}}, "structure": {"cell": {"a": 8.64, "b": 5.932, "c": 12.717, "beta": 93.25}, "sites": [["N", "4e", 0.1028, 0.0243, 0.4192], ["H", "4e", 0.061, 0.6997, 0.3581], ["H", "4e", 0.0927, 0.5919, 0.7622], ["H", "4e", 0.1561, 0.2053, 0.8196], ["H", "4e", 0.1574, 0.6606, 0.5746], ["H", "4e", 0.1701, 0.1434, 0.9559], ["H", "4e", 0.2144, 0.0985, 0.6372], ["H", "4e", 0.3183, 0.6551, 0.2813], ["H", "4e", 0.339, 0.7114, 0.4175], ["H", "4e", 0.3714, 0.0538, 0.2401], ["H", "4e", 0.407, 0.1257, 0.4787], ["H", "4e", 0.431, 0.1682, 0.8814], ["H", "4e", 0.4765, 0.0513, 0.6754], ["Ga", "4e", 0.1246, 0.5817, 0.0691], ["C", "4e", 0.1318, 0.6532, 0.8409], ["C", "4e", 0.1946, 0.2283, 0.3975], ["C", "4e", 0.3024, 0.7152, 0.8408], ["C", "4e", 0.3675, 0.178, 0.3989], ["C", "4e", 0.4004, -0.0078, 0.3203]], "relaxed_in": "r²SCAN+rVV10", "starting_structure": "a measured one from the Crystallography Open Database"}, "ground_state": {"method": "r²SCAN+rVV10", "program": "our DFT code", "energy_above_hull_meV_per_atom": 144, "magnetic_order": "none"}, "notes_on_the_results": {"notes": ["The basins leave out 2% of the cell, where the density is under 0.001 electrons per bohr³.", "The remaining notes are on the crystal's structure and ground state.", "Its volume ends 6% smaller than in the measured structure from which it began. The calculation leaves out thermal and zero-point expansion."]}, "run_times": {"this_property": ["Our DFT code, r²SCAN+rVV10 single point with Bader charges (76 atoms, 60 k-points): 24 s on 16 vCPUs (AMD EPYC)."]}}